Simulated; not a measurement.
{"formula": "Cs3Fe2Cl9", "space_group": "P-3m1", "property": "band gap", "method": {"name": "HSE06, without phonons or spin–orbit coupling", "program": "dft", "known_error": "In our tests on 44 magnetic insulators of 3d metals, HSE06 missed the measured gap, mostly an edge of absorption, by 0.7 eV on average, and was usually too wide."}, "notes": ["Excitations within a partly filled d shell can absorb light far below this gap.", "The remaining notes are on the crystal's structure and ground state.", "A real form can lie above another if it is made at high pressure or temperature. DFT can also misrank two forms, as r²SCAN puts rutile above anatase, and hcp Co above bcc.", "r²SCAN+U+rVV10 can choose the wrong magnetic order, or give one to a crystal that really has none."], "structure": {"cell": {"a": 7.1, "c": 8.819}, "sites": [["Cs", "1a", 0, 0, 0], ["Cs", "2d", "1/3", "2/3", 0.3394], ["Fe", "2d", "1/3", "2/3", 0.8194], ["Cl", "3e", 0.5, 0, 0], ["Cl", "6i", 0.1747, 0.8253, 0.684]], "relaxed_in": "r²SCAN+U+rVV10 (U = 2.5 eV on Fe)", "starting_structure": "a calculated one from the Materials Project"}, "values": {"band_gap_eV": 3.07, "gap_type": "direct", "valence_top_at": "A", "conduction_bottom_at": "A", "least_direct_gap_eV": 3.07, "sizes_of_the_largest_moments_within_atomic_spheres_μB": {"Fe": 4.03, "Cl": 0.14}}, "measured": ["Measured on Cs3Fe2Cl9 (P63/mmc): ordered moment 4.23 μB (for Fe, at 1.6 K, by neutron diffraction, on a powder).", "Measured on Cs3Fe2Cl9 (hexagonal, P63/mmc): ordered moment 4.23 μB (for Fe, 1.6 K, powder neutron diffraction)."], "ground_state": {"method": "r²SCAN+U+rVV10", "program": "dft", "energy_above_hull_meV_per_atom": 29, "band_gap_eV": 2.24, "magnetic_order": "antiferromagnetic"}, "notes_on_the_results": {"notes": ["The remaining notes are on the crystal's structure and ground state.", "The crystal lies 29 meV per atom above another structure of this formula, a measured one (COD 4031468) in space group P6_3/mmc."]}, "run_times": {"this_property": ["HSE06 single point with band energies (14 atoms, 18 k-points, bands at 2 k-points, spin-polarised): 55 s on 16 vCPUs (AMD EPYC)."]}}